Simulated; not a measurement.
{"formula": "La2PTe", "space_group": "R-3m", "property": "electric field gradients and quadrupole couplings", "method": {"name": "r²SCAN+rVV10", "program": "dft", "known_error": "In our tests on 74 crystals, 83 quadrupole couplings of various elements lay typically 10% from the measured ones, and within 25% four times in five, though small ones can be far off."}, "notes": ["The gradients are for atoms at rest. Vzz is the tensor's principal value of largest size. A coupling is the size of eQVzz/h, for the isotope's tabulated quadrupole moment Q (Stone, IAEA, INDC(NDS)-0833, 2021).", "Spin–orbit coupling is left out, which can move the gradients at and beside Te. In our tests it moved some heavy elements' by next to nothing, and Bi's in Bi₂Se₃ by over half."], "caution": "Some of these results are doubtful; see the notes after them.", "structure": {"cell": {"a": 4.358, "c": 22.256}, "sites": [["La", "6c", 0, 0, 0.261], ["P", "3a", 0, 0, 0], ["Te", "3b", 0, 0, 0.5]], "relaxed_in": "r²SCAN+rVV10", "starting_structure": "a calculated one from the Alexandria database"}, "values": {"sites": {"La": {"Vzz_1e21_V_per_m2": 0.38, "asymmetry": 0.0, "Vzz_axis": "along c", "isotope": "139La", "quadrupole_coupling_size_MHz": 1.91, "highest_NQR_line_MHz": 0.409}, "P": {"Vzz_1e21_V_per_m2": 0.4, "asymmetry": 0.0}, "Te": {"Vzz_1e21_V_per_m2": 1.46, "asymmetry": 0.0}}}, "ground_state": {"method": "r²SCAN+rVV10", "program": "dft", "energy_above_hull_meV_per_atom": 0, "magnetic_order": "none"}, "notes_on_the_results": {"notes": ["At P and Te, a coarser mesh of k-points may change the gradient by up to a quarter, or by 0.04 × 10²¹ V/m² where it is small."]}, "run_times": {"this_property": ["r²SCAN+rVV10 single point with electric field gradients, 2 runs (4 atoms): 11 s (4,000 k-points) and 18 s (8,788 k-points) on 16 vCPUs (AMD EPYC)."]}}